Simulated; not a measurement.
{"material": "amorphous SiO₂/largely crystalline HfO₂ with an oxide layer of 50% Gd and 50% Zr", "family": "dipole layers between amorphous silica and largely crystalline hafnia", "design": {"dopant": "Gd", "codopant": "Zr", "share": 50}, "added_cations_1e14_per_cm2": {"Gd": 3.63, "Zr": 3.63}, "method": "Learned potentials made this structure. NEP89 quenched the two films, and PET-MAD relaxed them, and then, with every mass set to 25 u, melted the middle of the stack at 5000 K, held it at 3200 K for 4.5 ps, cooled it to 1400 K in 9 ps and then to 100 K, and relaxed it. r²SCAN in VASP at 420 eV (PAW, Γ point, dipole correction) then relaxed it for up to 12 steps, towards 0.12 eV/Å. Atoms tagged 0 stayed where the potentials put them, and those tagged 2 moved as one body. A threshold shift is the vacuum step of a blank, which is the same stack with a layer of HfO₂, less this stack's. The learned potential is poor for open 4f shells, so it melted Y in place of Gd, and only the DFT relaxation tells the two apart. There Gd is trivalent, with its 4f electrons held in the core, so their levels are left out of the gap. Our DFT code has no PAW file of Eu, Gd or Yb with 4f in the core, so VASP calculated these cells. The undoped ones are our DFT code's.", "check_against_measurements": "This method missed its check: for six elements, differences between mean shifts were 0.32 V off, where 0.25 was allowed and predicting no change gives 0.44. That supports a large change's direction, and not its size. The other quantities are unchecked. Measured with Gd alone, in other stacks: about −0.35 V from a cap of unknown dose, though +0.11 V without the gate's silicon overlayer (Caraveo-Frescas et al., Applied Physics Letters, 2012). No measured shift was compared for Zr.", "limits": "There is no silicon channel, gate metal or fixed charge, and the layer was put at the interface by hand. The potentials have no explicit long-range electrostatics. PET-MAD's energies favour large dipoles more than r²SCAN's do, so it probably exaggerates differences between layers. The slab's free faces can set its gap. The melt's height is fixed by an assumed volume for each oxide, which the added thickness mostly repeats.", "note": "This is one small glass. Its step scatters from glass to glass by 0.6 to 1.2 V, depending on the layer, so only the mean of many is a prediction. A state's shares are of its weight inside VASP's PAW spheres, and another division would give other shares.", "zero_of_the_shifts": "The blank only adds HfO₂ to HfO₂, which should shift nothing, yet its vacuum step lies 0.26 ± 0.05 V from that of the stack with no layer, for an unknown cause. So the zero of these shifts is unsure by about that much, and those from the blank were mostly more negative than the measured ones. This layer's mean shift is negative from the blank and positive from the stack with no layer, so the calculation doesn't show which way it moves a threshold.", "threshold_shift_of_all_cells_V": {"mean": -0.202, "standard_error": 0.063, "cells": 128, "mean_from_the_stack_with_no_layer": 0.063}, "r2SCAN": {"vacuum_step_hafnia_less_silica_eV": -1.153, "slab_gap_eV": 4.284, "highest_filled_state_shares": {"Si": 0.0, "O": 0.89, "Hf": 0.03, "Zr": 0.01, "Gd": 0.06}, "lowest_empty_state_shares": {"Si": 0.0, "O": 0.14, "Hf": 0.85, "Zr": 0.01, "Gd": 0.0}, "threshold_shift_V": -0.642, "largest_force_left_eV_per_angstrom": 0.3, "dopants": {"Gd": {"effective_coordination_number": 5.38, "oxygen_bond_angstrom": 2.286, "share_of_its_oxygens_on_Si": 0.05, "share_of_its_oxygens_on_Hf": 0.75}, "Zr": {"effective_coordination_number": 5.1, "oxygen_bond_angstrom": 2.085, "share_of_its_oxygens_on_Si": 0.05, "share_of_its_oxygens_on_Hf": 0.74}}, "Si_O_Si_bridges": 47, "oxygens_on_one_Si": 2, "O_O_bonds": 0}, "structure_from_the_learned_potentials": {"cell_angstrom": [10.5, 10.5, 29.0], "elements": "Si O O Si O O Si O O O O O O O O O O O Si Si O Si O O O O Si Si O O Si O O Si Si O Si O Si Si O O O O Si Si O O O O O O O Si Si O O O Si Si Si O O Si O O O Si O O O Si O O O O Hf O O O O Hf O O O O Hf O O O O O O Hf O Hf O O Hf O O O O Hf Hf Hf Hf Hf O Hf Hf Hf Hf O Hf Hf Hf O Hf O O O O Hf O Hf O O O O O O O O O O Hf O O Hf O Hf O O Zr O O O O O Gd Gd Zr Zr Gd O O O O O O Gd O O Zr O", "tags": "0010011010001101100100001001101110110010011110000110110111001001011101011112112111121122221212222122122211212111212211221112211122121222112221121111111111111111111111", "positions_angstrom": [[9.808, 4.388, 5.923], [6.827, 3.411, 7.717], [9.674, 5.746, 15.746], [0.954, 9.727, 6.371], [6.502, 7.398, 5.375], [4.828, 6.21, 9.554], [3.72, 4.969, 9.376], [2.878, 5.903, 8.279], [8.747, 7.74, 9.71], [0.759, 0.532, 5.385], [5.803, 4.938, 5.927], [9.678, 7.114, 7.378], [3.258, 7.3, 11.707], [4.584, 0.842, 11.53], [9.866, 4.404, 7.538], [3.268, 8.381, 9.285], [10.064, 1.613, 11.485], [4.779, 7.23, 7.212], [6.358, 0.833, 6.359], [8.771, 1.355, 10.548], [8.28, 4.0, 5.529], [10.03, 7.358, 5.815], [0.396, 3.266, 5.43], [7.738, 0.859, 7.257], [6.526, 4.373, 10.025], [0.888, 8.255, 5.689], [6.811, 3.658, 6.12], [9.847, 7.946, 10.965], [2.487, 9.861, 11.241], [4.859, 0.7, 7.075], [9.801, 3.76, 9.003], [9.742, 6.6, 11.943], [4.009, 8.151, 17.988], [3.263, 0.778, 7.509], [5.859, 3.352, 8.96], [3.358, 4.775, 10.974], [3.914, 7.117, 8.555], [10.159, 9.804, 7.393], [5.939, 1.677, 11.253], [6.037, 6.415, 6.57], [4.265, 3.652, 8.536], [0.195, 4.029, 12.076], [5.862, 1.907, 9.646], [0.719, 3.215, 9.634], [4.0, 5.88, 12.103], [0.844, 1.93, 6.235], [7.196, 6.24, 7.728], [6.655, 10.052, 5.378], [10.175, 5.834, 5.249], [2.181, 1.99, 11.405], [8.118, 4.546, 12.196], [2.39, 1.992, 6.798], [0.908, 7.912, 10.426], [3.116, 0.782, 10.782], [7.415, 8.677, 5.772], [9.676, 9.165, 12.003], [8.69, 2.667, 9.539], [3.181, 0.896, 9.151], [9.21, 0.554, 7.904], [8.287, 7.394, 8.147], [0.748, 2.699, 11.19], [6.299, 2.237, 5.514], [8.869, 8.301, 5.127], [2.449, 8.328, 10.72], [10.222, 1.77, 7.435], [3.838, 5.574, 13.674], [7.442, 1.058, 11.435], [6.541, 4.485, 11.632], [7.6, 8.695, 7.414], [9.058, 0.194, 9.469], [2.43, 9.941, 7.039], [9.539, 5.083, 11.508], [7.341, 2.483, 17.856], [9.654, 7.968, 19.798], [2.382, 2.823, 16.384], [6.176, 9.031, 23.861], [6.084, 4.086, 18.531], [8.253, 7.889, 17.65], [2.678, 9.034, 23.863], [1.29, 3.196, 18.839], [0.903, 5.538, 18.009], [9.64, 9.407, 18.334], [9.862, 2.845, 16.609], [4.423, 6.628, 21.859], [5.223, 3.829, 16.402], [7.907, 2.133, 14.685], [4.421, 2.631, 23.435], [9.674, 6.592, 23.82], [0.924, 9.353, 22.05], [2.674, 3.779, 23.873], [0.547, 0.8, 14.32], [6.172, 1.338, 23.806], [6.211, 7.836, 19.508], [2.675, 10.468, 22.33], [0.917, 1.383, 21.85], [6.176, 10.469, 22.333], [4.42, 1.378, 21.849], [7.893, 10.473, 18.266], [9.676, 10.473, 22.336], [9.676, 9.036, 23.868], [9.743, 5.434, 20.124], [4.426, 9.351, 22.044], [7.925, 1.382, 21.854], [4.426, 7.885, 23.44], [0.715, 1.584, 19.807], [7.789, 1.427, 19.707], [0.922, 2.631, 23.44], [2.756, 4.32, 17.803], [6.169, 3.779, 23.863], [0.952, 6.829, 19.709], [7.922, 6.716, 19.62], [7.926, 1.188, 16.361], [7.927, 7.885, 23.44], [6.26, 5.399, 20.201], [6.173, 5.219, 22.339], [2.673, 5.22, 22.345], [4.319, 6.921, 19.662], [0.949, 8.251, 17.85], [0.925, 7.887, 23.445], [9.673, 1.34, 23.81], [7.906, 5.172, 18.17], [2.939, 5.654, 16.232], [6.192, 2.732, 20.058], [9.675, 5.222, 22.346], [7.928, 6.631, 21.858], [2.639, 9.572, 18.345], [9.624, 0.182, 20.179], [9.441, 2.691, 19.632], [7.925, 4.105, 22.053], [7.929, 9.354, 22.048], [2.639, 5.533, 20.109], [2.675, 6.592, 23.816], [6.176, 0.194, 20.272], [2.67, 1.337, 23.801], [0.924, 4.106, 22.058], [6.178, 6.589, 23.81], [10.02, 9.523, 14.007], [2.535, 8.139, 19.971], [4.42, 4.102, 22.048], [7.923, 2.633, 23.44], [9.672, 3.782, 23.872], [4.593, 1.402, 19.839], [2.628, 0.507, 20.094], [0.921, 6.634, 21.862], [0.932, 1.276, 16.15], [4.149, 2.857, 18.511], [9.442, 5.06, 9.914], [5.662, 5.765, 12.027], [4.474, 0.181, 18.257], [5.896, 7.236, 16.14], [4.319, 1.61, 16.519], [8.763, 3.988, 14.59], [4.912, 5.562, 15.459], [9.82, 4.149, 18.247], [1.106, 6.84, 16.063], [8.429, 8.44, 14.656], [9.585, 10.399, 16.269], [6.149, 0.33, 16.144], [4.527, 5.449, 18.286], [5.916, 3.059, 12.132], [2.606, 0.093, 16.476], [6.025, 9.039, 17.609], [7.06, 5.29, 14.858], [0.742, 0.355, 18.222], [7.949, 6.947, 15.77], [0.837, 8.287, 14.533]]}, "structure_after_r2SCAN": {"cell_angstrom": [10.5, 10.5, 29.0], "elements": "Si O O Si O O Si O O O O O O O O O O O Si Si O Si O O O O Si Si O O Si O O Si Si O Si O Si Si O O O O Si Si O O O O O O O Si Si O O O Si Si Si O O Si O O O Si O O O Si O O O O Hf O O O O Hf O O O O Hf O O O O O O Hf O Hf O O Hf O O O O Hf Hf Hf Hf Hf O Hf Hf Hf Hf O Hf Hf Hf O Hf O O O O Hf O Hf O O O O O O O O O O Hf O O Hf O Hf O O Zr O O O O O Gd Gd Zr Zr Gd O O O O O O Gd O O Zr O", "tags": "0010011010001101100100001001101110110010011110000110110111001001011101011112112111121122221212222122122211212111212211221112211122121222112221121111111111111111111111", "positions_angstrom": [[9.808, 4.388, 5.923], [6.827, 3.411, 7.717], [8.53, 5.105, 15.558], [0.954, 9.727, 6.371], [6.502, 7.398, 5.375], [4.786, 6.204, 9.582], [3.682, 4.953, 9.336], [2.878, 5.903, 8.279], [8.645, 7.665, 9.699], [0.759, 0.532, 5.385], [5.803, 4.938, 5.927], [9.678, 7.114, 7.378], [3.025, 7.223, 11.648], [4.556, 0.84, 11.541], [9.866, 4.404, 7.538], [3.181, 8.35, 9.266], [10.086, 1.552, 11.432], [4.779, 7.23, 7.212], [6.358, 0.833, 6.359], [8.769, 1.307, 10.539], [8.28, 4.0, 5.529], [10.03, 7.358, 5.815], [0.396, 3.266, 5.43], [7.738, 0.859, 7.257], [6.433, 4.403, 10.044], [0.888, 8.255, 5.689], [6.811, 3.658, 6.12], [9.687, 7.913, 10.958], [2.48, 9.854, 11.225], [4.859, 0.7, 7.075], [9.764, 3.746, 9.001], [9.712, 6.555, 11.907], [2.718, 7.511, 17.681], [3.263, 0.778, 7.509], [5.852, 3.35, 8.961], [3.173, 4.691, 10.854], [3.914, 7.117, 8.555], [10.159, 9.804, 7.393], [5.925, 1.656, 11.284], [6.037, 6.415, 6.57], [4.265, 3.652, 8.536], [0.089, 3.98, 12.04], [5.855, 1.921, 9.679], [0.694, 3.212, 9.61], [3.666, 5.765, 12.049], [0.844, 1.93, 6.235], [7.196, 6.24, 7.728], [6.655, 10.052, 5.378], [10.175, 5.834, 5.249], [2.16, 1.99, 11.404], [7.938, 4.619, 12.21], [2.39, 1.992, 6.798], [0.742, 8.059, 10.44], [3.096, 0.782, 10.778], [7.415, 8.677, 5.772], [9.166, 9.055, 11.938], [8.667, 2.616, 9.517], [3.177, 0.899, 9.148], [9.21, 0.554, 7.904], [8.287, 7.394, 8.147], [0.72, 2.694, 11.165], [6.299, 2.237, 5.514], [8.869, 8.301, 5.127], [2.321, 8.338, 10.682], [10.222, 1.77, 7.435], [3.195, 5.285, 13.489], [7.442, 1.074, 11.447], [6.36, 4.541, 11.641], [7.6, 8.695, 7.414], [9.028, 0.148, 9.454], [2.43, 9.941, 7.039], [9.426, 5.039, 11.537], [6.023, 1.777, 17.576], [8.393, 7.3, 19.526], [1.144, 2.278, 16.101], [4.888, 8.368, 23.528], [4.832, 3.397, 18.234], [7.037, 7.23, 17.4], [1.39, 8.371, 23.53], [0.003, 2.519, 18.49], [-0.315, 4.929, 17.746], [8.383, 8.749, 18.072], [8.517, 2.229, 16.369], [3.135, 5.966, 21.525], [4.102, 3.126, 16.15], [6.715, 1.371, 14.379], [3.133, 1.968, 23.102], [8.386, 5.93, 23.486], [-0.363, 8.69, 21.716], [1.387, 3.116, 23.539], [-0.709, 0.443, 14.187], [4.884, 0.675, 23.472], [4.942, 7.157, 19.229], [1.387, 9.805, 21.996], [-0.371, 0.72, 21.517], [4.889, 9.806, 22.0], [3.133, 0.715, 21.516], [6.657, 9.82, 17.971], [8.388, 9.81, 22.002], [8.388, 8.373, 23.534], [8.466, 4.771, 19.817], [3.138, 8.688, 21.71], [6.637, 0.719, 21.52], [3.138, 7.222, 23.106], [-0.594, 0.943, 19.505], [6.501, 0.763, 19.402], [-0.366, 1.968, 23.106], [1.5, 3.721, 17.559], [4.882, 3.117, 23.529], [-0.298, 6.231, 19.41], [6.642, 6.056, 19.323], [6.682, 0.52, 16.086], [6.64, 7.222, 23.107], [4.953, 4.733, 19.888], [4.885, 4.556, 22.005], [1.385, 4.557, 22.012], [3.063, 6.264, 19.34], [-0.309, 7.629, 17.62], [-0.363, 7.224, 23.111], [8.385, 0.677, 23.477], [6.631, 4.511, 17.895], [1.732, 4.95, 15.912], [4.918, 2.065, 19.771], [8.387, 4.56, 22.013], [6.64, 5.968, 21.524], [1.38, 8.963, 18.041], [8.348, -0.479, 19.884], [8.154, 2.026, 19.306], [6.638, 3.442, 21.719], [6.641, 8.691, 21.714], [1.418, 4.842, 19.738], [1.387, 5.929, 23.483], [4.888, -0.468, 19.94], [1.383, 0.675, 23.467], [-0.364, 3.443, 21.724], [4.89, 5.926, 23.477], [8.967, 9.065, 13.964], [1.293, 7.468, 19.69], [3.132, 3.439, 21.714], [6.635, 1.97, 23.106], [8.384, 3.119, 23.539], [3.317, 0.765, 19.518], [1.352, -0.154, 19.769], [-0.367, 5.971, 21.529], [-0.309, 0.803, 16.015], [2.868, 2.266, 18.25], [9.333, 5.004, 9.932], [5.336, 5.692, 12.093], [3.213, -0.429, 17.934], [4.792, 6.654, 15.909], [3.104, 0.997, 16.16], [7.621, 3.27, 14.398], [3.795, 4.973, 15.397], [8.575, 3.563, 17.997], [-0.037, 6.239, 15.758], [7.45, 7.717, 14.298], [8.332, 9.742, 16.001], [4.927, -0.331, 15.835], [3.343, 4.851, 17.873], [5.899, 3.05, 12.162], [1.32, -0.464, 16.265], [4.784, 8.426, 17.338], [5.959, 4.644, 14.699], [-0.557, -0.286, 17.953], [6.833, 6.327, 15.492], [-0.129, 7.964, 14.516]]}, "run_times": ["melt and quench of 2 cells with the learned potential PET-MAD, 64 runs (166 atoms): 2,068 to 4,930 s each on 4 vCPUs (AMD EPYC, Intel Xeon).", "r²SCAN relaxation in VASP, 128 runs (166 atoms): 1,004 to 11,550 s each on 16 vCPUs (AMD EPYC, Intel Xeon).", "HSE06 single point in VASP, 4 runs (166 atoms): 1,607 to 2,056 s each on 16 vCPUs (AMD EPYC, Intel Xeon)."]}